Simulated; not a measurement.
{"formula": "Ce2ONS", "space_group": "P3m1", "property": "relaxed structure and formation energy", "method": {"name": "r²SCAN", "program": "dft", "known_error": "On compounds other than oxides and halides in our tests, it missed measured formation enthalpies by 0.06 eV per atom and volumes by 1.6% on average. Its competing phases and elements may have used any of our builds. Put on one zero, their energies agreed within 0.13 meV per atom in nine of ten, but about one magnetic run in fifty ended in another state."}, "notes": ["A learned potential took the relaxation's first steps, and DFT finished it. No distortion of lower symmetry was looked for, except any that an order of spins or orbitals brings, so the crystal may be unstable against one.", "The hull is built from a list of measured and predicted phases of these elements, in the same method. Most of those were relaxed by a learned potential and then loosely by DFT, which in a few left the potential's cell as it was.", "A label such as Ce1 counts that element's sites, in the structure's order.", "Our list of phases has no other structure of this formula, so none was compared.", "r²SCAN leaves the 4f electron of trivalent Ce at the Fermi level, which can make an insulator a metal. A partly filled 4f shell has several states in r²SCAN, and a calculation can end in one that is up to 0.1 eV per atom above the lowest.", "r²SCAN can give a metal moments that are too large, or that the real one lacks, and can choose the wrong order.", "The moment on Ce is the spin alone, without the orbital moment, which opposes the spin and is usually larger."], "caution": "Some of these results are doubtful; see the notes after them.", "structure": {"cell": {"a": 3.944, "c": 6.784}, "sites": [["Ce", "1a", 0, 0, 0], ["Ce", "1b", "1/3", "2/3", 0.4275], ["O", "1a", 0, 0, 0.3471], ["N", "1b", "1/3", "2/3", 0.0892], ["S", "1c", "2/3", "1/3", 0.7109]], "relaxed_in": "r²SCAN", "before_relaxation": {"source": "a calculated one from the Alexandria database", "space_group": "P3m1", "cell": {"a": 3.934, "c": 6.762}, "sites": [["Ce", "1a", 0, 0, 0], ["Ce", "1b", "1/3", "2/3", 0.4308], ["O", "1a", 0, 0, 0.3516], ["N", "1b", "1/3", "2/3", 0.0923], ["S", "1c", "2/3", "1/3", 0.7132]]}}, "values": {"formation_energy_eV_per_atom": -2.68, "energy_above_hull_meV_per_atom": 0, "cohesive_energy_eV_per_atom": 6.39, "band_gap_eV": 0.0, "states_at_fermi_level_per_eV_per_atom": 0.95, "unenhanced_sommerfeld_coefficient_mJ_per_K2_per_mol_of_atoms": 2.24, "density_g_per_cm3": 6.22, "volume_Å3_per_atom": 18.27, "magnetic_order": "ferromagnetic", "kind_of_order_is_decided_in_this_method": false, "net_moment_μB_per_formula_unit": 1.0, "dimensions_of_bonding": 3, "is_polar": true, "nearest_neighbours_Å": {"Ce–N": 2.3, "Ce–O": 2.34, "Ce–S": 2.98}, "neighbours": {"Ce1": "1 O at 2.35 Å, 3 N at 2.36 Å and 3 S at 3.01 Å", "Ce2": "1 N at 2.30 Å, 3 O at 2.34 Å and 3 S at 2.98 Å", "O": "4 Ce (3 at 2.34 and 1 at 2.35 Å)", "N": "4 Ce (1 at 2.30 and 3 at 2.36 Å)", "S": "6 Ce (3 at 2.98 and 3 at 3.01 Å)"}, "shortest_distances_of_other_pairs_Å": {"Ce–Ce": 3.69}, "lowest_mixture_of_other_formulas": [{"formula": "Ce2N2S", "space_group": "P-3m1", "share_of_atoms": 0.5, "formation_energy_eV_per_atom": -1.963, "structure_is_by_analogy": true}, {"formula": "Ce2O2S", "space_group": "P-3m1", "share_of_atoms": 0.5, "formation_energy_eV_per_atom": -3.386, "structure_is_from": "the Materials Project"}], "energy_above_that_mixture_meV_per_atom": -6}, "notes_on_the_results": {"notes": ["The states at the Fermi level are averaged over about 0.1 eV. Its bands overlap so little that this average may be what gives it most of them, so they and the Sommerfeld coefficient are only rough.", "Through its 1 O, 3 N and 3 S, Ce1 shares edges with 12 Ce, and corners with 3 Ce. Through its 3 O, 1 N and 3 S, Ce2 shares edges with 12 Ce, and corners with 3 Ce.", "The formation energy is relative to fcc Ce, O₂ molecules, N₂ molecules and orthorhombic S₈.", "The relaxed crystal is itself among the listed phases, one from Alexandria.", "The magnetic order is undecided, since the lowest states are too close to rank with confidence.", "Any gap is under 0.05 eV, as the valence and conduction bands touch or nearly do."]}, "run_times": {"relaxation_and_ground_state": ["The learned potential PET-MAD, first guess at the structure, which DFT may not use (5 atoms): 15 s on 4 vCPUs (Intel Xeon).", "r²SCAN single point, 12 runs: from 11 s (5 atoms, 144 k-points, spin-polarised) to 57 s (5 atoms, 1,352 k-points, spin-polarised) on 4 vCPUs (Intel Xeon), summing to 4.8 min.", "r²SCAN single point, 7 runs (spin-polarised): from 20 s (10 atoms, 288 k-points, light settings) to 46 s (20 atoms, 144 k-points, light settings) on 16 vCPUs, summing to 3.5 min.", "r²SCAN relaxation (5 atoms, 450 k-points, spin-polarised, 6 steps): 28 s on 16 vCPUs (Intel Xeon).", "r²SCAN single point, 3 runs (5 atoms, spin-polarised, light settings): from 2.3 min to 3.0 min (both of those: 196 k-points) on 4 vCPUs (Intel Xeon), summing to 8.1 min.", "r²SCAN single point with band energies (5 atoms, 1,352 k-points, bands at 324 k-points, spin-polarised): 26 s on 16 vCPUs (Intel Xeon).", "r²SCAN single point with band energies (5 atoms, 1,352 k-points, bands at 47 k-points, spin-polarised): 69 s on 4 vCPUs (Intel Xeon).", "Together these used 2.1 vCPU-hours."]}}